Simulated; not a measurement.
{"formula": "InPuF6", "space_group": "Fm-3m", "property": "relaxed structure and formation energy", "method": {"name": "r²SCAN+U (U = 1 eV on Pu)", "program": "dft", "known_error": "On 18 oxides and halides of Np and Pu in our tests, each left out of the fit of its elements' energies, it missed measured formation enthalpies by 0.04 eV per atom on average, but, partly against estimated enthalpies, it put some halides 0.05 to 0.27 too low."}, "notes": ["A learned potential took the relaxation's first steps, and DFT finished it. No distortion of lower symmetry was looked for, except any that an order of spins or orbitals brings, so the crystal may be unstable against one.", "The values with spin–orbit coupling rest on a further run, with no atom moved and the spins started along c. All the others leave it out.", "The hull is built from a list of measured and predicted phases of these elements, in the same method. Most of those were relaxed by a learned potential and then loosely by DFT, which in a few left the potential's cell as it was.", "The energies of the metals with a U, and of O₂, F₂ and Cl₂, each have a shift that is fitted to measured formation enthalpies.", "The density takes Pu's mass number as 244.", "The formation energy is relative to tetragonal In, Pu's fitted energy and F₂'s fitted energy.", "Our list of phases has no other structure of this formula, so none was compared.", "The moments on plutonium are the spins alone, without the orbital moment, which opposes the spin and is usually as large or larger. The real moments on plutonium, and their order, may be quite different, or they may vanish. With five 5f electrons plutonium's real moment is about 1 μB at most, and with six it is zero, so a larger spin here doesn't mean a larger real moment.", "Plutonium has no stable isotope, so this crystal is radioactive.", "The formation energy isn't corrected for spin–orbit coupling.", "In our tests on NpO₂ and PuO₂, the gap in r²SCAN+U was 0.9 to 1.4 eV too narrow (against the measured gaps in McCleskey et al., J. Appl. Phys. 113, 013515, 2013).", "With spin–orbit coupling a gap in r²SCAN+U is usually too narrow, so it needn't be nearer the real one than the gap without.", "r²SCAN+U can choose the wrong magnetic order, or give one to a crystal that really has none."], "caution": "Some of these results are doubtful; see the notes after them.", "values": {"formation_energy_eV_per_atom": -3.426, "energy_above_hull_meV_per_atom": 98, "band_gap_eV": 2.11, "gap_is_direct": true, "least_direct_gap_eV": 2.11, "density_g_per_cm3": 4.71, "volume_Å3_per_atom": 20.85, "magnetic_order": "ferromagnetic", "kind_of_order_is_decided_in_this_method": false, "net_moment_μB_per_formula_unit": 5.0, "band_gap_with_spin_orbit_eV": 1.75, "dimensions_of_bonding": 3, "is_polar": false, "nearest_neighbours_Å": {"In–F": 2.08, "Pu–F": 2.29}, "neighbours": {"In": "6 F at 2.08 Å [InF₆ octahedron]", "Pu": "6 F at 2.29 Å [PuF₆ octahedron]", "F": "1 In at 2.08 Å and 1 Pu at 2.29 Å"}, "lowest_mixture_of_other_formulas": [{"formula": "InF3", "space_group": "R-3c", "share_of_atoms": 0.5, "formation_energy_eV_per_atom": -2.82, "structure_is_from": "the Materials Project"}, {"formula": "PuF3", "space_group": "P6_3cm", "share_of_atoms": 0.5, "formation_energy_eV_per_atom": -4.229, "structure_is_by_analogy": true}], "energy_above_that_mixture_meV_per_atom": 98}, "structure": {"cell": {"a": 8.738}, "sites": [["In", "4a", 0, 0, 0], ["Pu", "4b", 0.5, 0.5, 0.5], ["F", "24e", 0.2375, 0, 0]], "relaxed_in": "r²SCAN+U (U = 1 eV on Pu)", "before_relaxation": {"source": "a calculated one from the Alexandria database", "space_group": "Fm-3m", "cell": {"a": 8.786}, "sites": [["In", "4a", 0, 0, 0], ["Pu", "4b", 0.5, 0.5, 0.5], ["F", "24e", 0.2407, 0, 0]]}}, "notes_on_the_results": {"notes": ["The lowest orders that were compared lie within 1 meV per magnetic atom of each other, so in this method the crystal would order only below about 10 K, if at all, unless other pairs of spins couple more strongly.", "Through its 6 F, In shares corners with 6 Pu. Through its 6 F, Pu shares corners with 6 In.", "The magnetic order is undecided, since the lowest states are too close to rank with confidence.", "The gap depends on the order: in r²SCAN+U and on the same k-points, another state, with opposed spins and no net moment, has a gap that is 0.08 eV wider.", "An order of the f orbitals strains the crystal by up to 0.4% and shifts atoms by up to 0.02 Å, which is averaged out in the structure that is given. Before that averaging, Pu has 6 F (4 at 2.28 and 2 at 2.32 Å).", "Occupations of the f shells' natural orbitals, out of 1 for each spin, with U = 1 eV on Pu: Pu, majority 1.00, 0.99 × 4, 0.05 × 2 and minority 0.04 × 2, 0.03, 0.02, 0.01 × 2, 0.00. These 5f orbitals are found without spin–orbit coupling, which would mix them, so the real states are combinations of them.", "The electrons with a U may settle in several states, and this is the lowest that a search found in this cell. The orbitals with a U have less symmetry than the starting structure, and the atoms were free to follow.", "The band gap is direct, at a point near k = (0.47, 0.47, 0). Both edges of the gap belong to the majority spin. The valence bands are as high at W, to within 0.01 eV. Here k is in the reciprocal axes of the conventional cell."]}, "run_times": {"relaxation_and_ground_state": ["The learned potential PET-OMat, first guess at the structure, which DFT may not use (8 atoms): 8 s on 4 vCPUs (Intel Xeon).", "r²SCAN+U single point, 13 runs (spin-polarised): from 10 s (8 atoms, 3×3×3 k-mesh, light settings) to 51 s (16 atoms, 32 k-points, light settings) on 4 vCPUs (Intel Xeon), summing to 5.5 min.", "r²SCAN+U search for the lowest filling of the orbitals, 3 runs (8 atoms, 16 k-points, spin-polarised, light settings): 10 to 47 s each on 4 vCPUs (Intel Xeon), summing to 69 s.", "r²SCAN+U relaxation, 3 runs (8 atoms, spin-polarised): from 57 s (75 k-points, 4 steps) to 82 s (75 k-points, 6 steps) on 4 vCPUs (Intel Xeon), summing to 3.6 min.", "r²SCAN+U relaxation, 2 runs (spin-polarised, 2 steps): 17 s (8 atoms, 6×6×6 k-mesh) and 30 s (16 atoms, 108 k-points) on 16 vCPUs (Intel Xeon).", "r²SCAN+U single point with band energies (8 atoms, 6×6×6 k-mesh, bands at 61 k-points, spin-polarised): 16 s on 16 vCPUs (Intel Xeon).", "r²SCAN+U single point with band energies, 3 runs (8 atoms, spin-polarised): from 32 s (75 k-points, bands at 16 k-points) to 53 s (6×6×6 k-mesh, bands at 13 k-points) on 4 vCPUs (Intel Xeon), summing to 2.2 min.", "r²SCAN+U+SOC single point with band energies (8 atoms, 75 k-points, bands at 16 k-points): 2.7 min on 4 vCPUs (Intel Xeon).", "r²SCAN+U+SOC single point with band energies (8 atoms, 75 k-points, with a search for the band edges over many further k-points): 65 s on 16 vCPUs (Intel Xeon).", "Together these used 95 vCPU-minutes."]}}